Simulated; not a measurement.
{"formula": "CrMnCoSi", "space_group": "F-43m", "property": "magnetocrystalline anisotropy and orbital moments", "method": {"name": "r²SCAN with spin–orbit coupling, by second variation with a local stand-in for r²SCAN's exchange–correlation kernel in the spins' response", "program": "dft", "known_error": "We haven't tested its orbital moments against measurements."}, "notes": ["In the calculated order, spins are opposed in all of the Cr–Mn pairs at 2.44 Å and in all of the Co–Mn pairs at 2.82 Å. The real crystal's pattern can be another.", "Orbital moments are means over a site's atoms, within atomic spheres, in second variation, and positive where parallel to the atom's spin.", "The finest k-mesh has 1,024 points, with 38 empty bands and a smearing of 0.1 eV.", "The remaining notes are on the crystal's structure and ground state.", "r²SCAN puts the magnetic metals Cr, Fe and Co too low in energy beside many of their compounds, so one that has been made can seem unstable, most of all where that element is among its competing phases.", "r²SCAN can give a metal moments that are too large, or that the real one lacks, and can choose the wrong order."], "values": {"anisotropy_constant_MJ_per_m3": null, "spin_magnetisation_T": 0.52, "orbital_moments_μB": {"spins along a": {"Cr": -0.012, "Mn": 0.016, "Co": 0.034}}}, "structure": {"cell": {"a": 5.633}, "sites": [["Cr", "4a", 0, 0, 0], ["Mn", "4c", 0.25, 0.25, 0.25], ["Co", "4d", 0.75, 0.75, 0.75], ["Si", "4b", 0.5, 0.5, 0.5]], "relaxed_in": "r²SCAN", "starting_structure": "a calculated one from the Open Quantum Materials Database"}, "ground_state": {"method": "r²SCAN", "program": "dft", "energy_above_hull_meV_per_atom": 116, "magnetic_order": "ferrimagnetic"}, "notes_on_the_results": {"notes": ["Spin–orbit coupling is added to the collinear state by second variation. In r²SCAN the spin moments within atomic spheres are Cr 2.22, Mn −1.54, Co 1.31 μB.", "The crystal and its order are cubic, so to second order in the coupling no direction is favoured. The fourth-order constant that is left isn't calculated. In a metal it is usually some hundredths of a MJ/m³, but can be much more where an atom has a large orbital moment."]}, "run_times": {"this_property": ["r²SCAN single point with force-theorem magnetic anisotropy (4 atoms, 1,024 k-points, spin-polarised): 37 s on 4 vCPUs (Intel Xeon)."]}}